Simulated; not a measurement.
{"formula": "ScZrIrPt", "space_group": "F-43m", "property": "Bader charges", "method": {"name": "r²SCAN, with Bader's analysis of the density", "program": "our DFT code", "known_error": "In our tests on over 100 crystals, our DFT code's and VASP's mean charges of an element differed by 0.01 e in the median, and by about 0.3 e at most, in perchlorates, where our DFT code's match a calculation with all the electrons."}, "notes": ["A Bader charge is not an oxidation state: in a salt it's usually smaller, and in an alloy it also counts how the atoms share the space.", "Our own script averages the atoms' charges, and gives any maximum of the density on a bond between two like atoms of a non-metal or metalloid to those atoms.", "Electrons between the atoms, as in an electride, count as an atom's unless the density has a maximum there.", "The values leave out spin–orbit coupling."], "structure": {"cell": {"a": 6.577}, "sites": [["Sc", "4a", 0, 0, 0], ["Zr", "4b", 0.5, 0.5, 0.5], ["Ir", "4c", 0.25, 0.25, 0.25], ["Pt", "4d", 0.75, 0.75, 0.75]], "relaxed_in": "r²SCAN", "starting_structure": "a calculated one from the Alexandria database"}, "values": {"mean_charges_e": {"Sc": 1.65, "Zr": 1.77, "Ir": -1.78, "Pt": -1.64}, "mean_basin_volumes_Å3": {"Sc": 9.9, "Zr": 12.8, "Ir": 24.7, "Pt": 23.7}}, "ground_state": {"method": "r²SCAN", "program": "our DFT code", "energy_above_hull_meV_per_atom": 112, "magnetic_order": "none"}, "run_times": {"this_property": ["Our DFT code, r²SCAN single point with Bader charges (4 atoms, 14×14×14 k-mesh): 15 s on 4 vCPUs (Intel Xeon)."]}}